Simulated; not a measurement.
{"formula": "K2CdZn2S4", "space_group": "C2/m", "property": "band gap", "method": {"name": "HSE06, without phonons or spin–orbit coupling, but for the values that name the coupling", "program": "dft", "known_error": "In our tests on 150 semiconductors to which it gave 1 to 4 eV, HSE06 missed the measured gap by 0.3 eV on average, and was up to about 1 eV too narrow in ionic ones."}, "values": {"band_gap_eV": 2.92, "gap_type": "direct", "valence_top_at": "Γ", "conduction_bottom_at": "Γ", "least_direct_gap_eV": 2.92, "band_gap_with_spin_orbit_eV": 2.92}, "structure": {"cell": {"a": 15.468, "b": 3.86, "c": 7.374, "beta": 109.19}, "sites": [["K", "4i", 0.1236, 0, 0.5332], ["Cd", "2a", 0, 0, 0], ["Zn", "4i", 0.3271, 0, 0.0131], ["S", "4i", 0.2144, 0, 0.1833], ["S", "4i", 0.474, 0, 0.2238]], "relaxed_in": "r²SCAN", "starting_structure": "a calculated one from the Alexandria database"}, "ground_state": {"method": "r²SCAN", "program": "dft", "energy_above_hull_meV_per_atom": 9, "band_gap_eV": 2.46, "magnetic_order": "none"}, "notes_on_the_results": {"notes": ["Spin–orbit coupling doesn't change the gap in r²SCAN on this structure, and so is taken not to change HSE06's."]}, "run_times": {"this_property": ["HSE06 single point with band energies (9 atoms, 48 k-points, bands at 2 k-points): 22 s on 16 vCPUs (Intel Xeon).", "r²SCAN+SOC single point with band energies (9 atoms, 48 k-points, with a search for the band edges over many further k-points): 21 s on 16 vCPUs (Intel Xeon).", "Together these used 11 vCPU-minutes.", "Of these, the runs added for a study of the band edges with spin–orbit coupling (methods run: r²SCAN+SOC) used 5.6 vCPU-minutes.", "A calculation may also rest on runs that weren't added for it."]}}